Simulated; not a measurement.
{"title": "Self-diffusion of Ni in Ni₃Si, by Ni vacancies", "series": ["Guests in Ni₃Si, on the Ni site"], "method": "Plane-wave PAW DFT in our DFT code, in a neutral periodic cell of the ideal crystal, of fixed size, at 0 K, with no zero-point energy or spin–orbit coupling. The learned potential PET-MAD-S 1.6 proposed starting structures, and gives none of the values. r²SCAN relaxed them with quicker settings: a 2×2×2 k-mesh, a smearing of 0.2 eV, coarser grids, larger cores for a host's late metals, and plane waves that fade out around 390 eV. r²SCAN's energies are single points at those structures, on a 7×7×7 mesh (interpolated from a coarser one) with that cutoff at 510 eV and a search for lower electronic and magnetic states, and are extrapolated from a smearing of 0.1 eV to none. PBEsol, RPBE and optB86b-vdW gave single points on the coarse mesh, with spin only where r²SCAN has moments and with those structures stretched to each one's own lattice, and take r²SCAN's correction for the mesh.", "search": "The potential found 10 forms and tried 71 paths between them. r²SCAN then made 11 relaxations, screened the saddles that could matter by single points, and made 5 climbing-image elastic bands, from bent starts. No saddle's vibrations were calculated. The search allows one vacancy, within 4.5 Å of the guest, and at most one host atom on a wrong site, so it leaves out clusters of vacancies. This is diffusion through the perfect lattice, while in a real film grain boundaries are often much faster.", "definitions": "The guest is one marked atom of the host's. The migration barrier is the highest saddle of the lowest path found on which the guest can travel without end, over the defect's lowest form. The activation energy also has the cost of making the vacancy. A removed host atom goes to a reservoir at either of two limits. Each is where the host meets that pure element (face-centred cubic Ni, whose atoms' moments, in μB, are 0.7 in r²SCAN, 0.6 in PBEsol, 0.7 in RPBE and 0.6 in optB86b-vdW; diamond-cubic Si) or, if that comes first, where the other element's vacancies cost nothing. Each method has its own limits, which are named as in r²SCAN. These are outer bounds, which ignore antisites, the host's other compounds and any that the guest would form. A relaxation volume is by how much the defect would swell a free crystal, and directions are on the conventional cell's three axes.", "known_errors": "Against measurements, the main method's activation energies with equilibrium vacancies, taken at a pure element's chemical potential or midway between the two and not at these records' narrower limits, were 51% off on average (2.25 eV, and at worst 101% too high, for Mo in MoSi₂) for 10 cases in TiC, ZrC, NbC, NiAl, MoSi₂, TiSi₂, CoSi₂ and TiN, and 9 were too high. That misses our mark for the values. The other functionals erred alike. The cell's size and the search's limits explain a part. The rest, which wasn't tested, is probably that real samples are off stoichiometry, and diffuse by clusters of defects or along boundaries. So diffusion in a real film may be many decades faster. The barrier wasn't checked apart from the other terms. In tests, a final mesh 1.6 times as dense moved 9 barriers by 0.01 eV on average (0.4% of their size, and 0.03 eV at most), and 21 vacancies' formation energies by 0.03 eV on average (1.4% of their size, and 0.13 eV at most). Cells of twice the size moved 14 barriers by 0.09 eV on average (3.0% of their size, and 0.39 eV at most), and 12 vacancies' formation energies by 0.07 eV on average (2.3% of their size, and 0.29 eV at most). VASP in our DFT code's place moved 7 barriers by 0.01 eV on average (0.3% of their size, and 0.02 eV at most), and 4 vacancies' formation energies by 0.01 eV on average (0.3% of their size, and 0.02 eV at most). The search can miss a lower path or form. Of 53 routes that a test searched again, twice as hard and with other potentials, 4 ended with a saddle or a resting form over 0.1 eV lower, and 2 with one that much higher, by up to 23% of the barrier. ", "doubts": ["Some of these results are doubtful; see the notes after them."], "host": {"name": "Ni₃Si", "structure": "Cu₃Au type", "space_group": "Pm-3m (221)", "r²SCAN lattice constants, Å": [3.464, 3.464, 3.464], "r²SCAN bulk modulus, GPa": 240, "supercell": "108 sites, at least 10.39 Å from their images", "formation energy, eV per atom": {"r²SCAN": -0.43, "PBEsol": -0.53, "RPBE": -0.43, "optB86b-vdW": -0.45}, "r²SCAN mean Bader charges, e": {"Ni": -0.16, "Si": 0.47}, "r²SCAN chemical potentials, in eV from the pure elements'": {"Ni-rich": {"Ni": 0.0, "Si": -1.74}, "Si-rich": {"Ni": -0.58, "Si": 0.0}}}, "values": {"migration barrier, eV": {"r²SCAN": 1.11, "PBEsol": 1.14, "RPBE": 0.95, "optB86b-vdW": 1.02}, "vacancy's formation energy, eV": {"against pure Ni": {"r²SCAN": 1.57, "PBEsol": 1.7, "RPBE": 1.43, "optB86b-vdW": 1.56}, "Ni-rich": {"r²SCAN": 1.57, "PBEsol": 1.7, "RPBE": 1.43, "optB86b-vdW": 1.56}, "Si-rich": {"r²SCAN": 0.99, "PBEsol": 1.0, "RPBE": 0.86, "optB86b-vdW": 0.96}}, "activation energy with equilibrium vacancies, eV": {"Ni-rich": {"r²SCAN": 2.67, "PBEsol": 2.84, "RPBE": 2.38, "optB86b-vdW": 2.58}, "Si-rich": {"r²SCAN": 2.09, "PBEsol": 2.14, "RPBE": 1.81, "optB86b-vdW": 1.98}}, "directions": "That barrier is for travel in all three dimensions.", "agreement": "r²SCAN, PBEsol, RPBE and optB86b-vdW put the migration barrier from 0.95 to 1.14 eV, a spread of 17% of r²SCAN's value."}, "rates": {"about": "Each is log₁₀ of a rate in s⁻¹, as ν exp(−E/kT) with that functional's energy. ν is 4.1 THz, the frequency in a sine-shaped well of the limiting hop's r²SCAN height, length and mass. That leaves out the entropy and the number of equivalent hops, which can add two or more decades, and an error of 0.1 eV is 0.75 decades at 400 °C.", "one vacancy's passages over the highest saddle": {"100 °C": {"r²SCAN": -2.4, "PBEsol": -2.8, "RPBE": -0.2, "optB86b-vdW": -1.2}, "400 °C": {"r²SCAN": 4.3, "PBEsol": 4.1, "RPBE": 5.5, "optB86b-vdW": 5.0}, "800 °C": {"r²SCAN": 7.4, "PBEsol": 7.3, "RPBE": 8.2, "optB86b-vdW": 7.8}}}, "the lowest form, in r²SCAN": {"form": "The guest is on a site of Ni, 0.0 Å from its centre. Empty site: Ni (3.5 Å from the guest).", "guest's nearest atoms' distances, Å": {"Ni": [2.43, 2.43, 2.45, 2.45, 2.45, 2.45, 2.45, 2.45], "Si": [2.45, 2.45, 2.45, 2.45]}, "guest's Bader charge, e": -0.16, "guest's Bader volume, Å³": 10.3, "guest's moment, μB": 0.03, "relaxation volume, Å³": -3.3, "atoms around the guest (x y z from it, Å)": "Ni 1.75 0.00 1.68; Ni 1.75 0.00 -1.68; Si -1.73 -1.73 0.00; Si -1.73 1.73 0.00; Ni 0.01 1.73 1.73; Ni 0.01 -1.73 1.73; Ni 0.01 -1.73 -1.73; Ni 0.01 1.73 -1.73; Si 1.74 -1.72 0.00; Si 1.74 1.73 0.00; Ni -1.73 0.00 -1.74; Ni -1.73 0.00 1.74; Ni 0.00 -3.46 0.00; Ni 0.00 3.46 0.00; Ni 0.01 0.00 -3.46; Ni 0.01 0.00 3.46; Ni -3.46 0.00 0.00"}, "the highest saddle, in r²SCAN": {"on a hop in which": "an atom of Ni moves 2.34 Å", "that atom's nearest atoms' distances, Å": {"Si": [2.22, 2.22], "Ni": [2.32, 2.33, 2.57, 2.57, 2.74, 2.74]}, "guest's nearest atoms' distances, Å": {"Ni": [2.39, 2.42, 2.42, 2.47, 2.47, 2.47, 2.48, 2.57], "Si": [2.46, 2.46, 2.5, 2.51]}, "guest's Bader charge, e": -0.12, "guest's Bader volume, Å³": 10.6, "guest's moment, μB": 0.17, "relaxation volume, Å³": -1.1, "atoms around the guest (x y z from it, Å)": "Ni 0.00 -1.69 -1.69; Ni 1.69 -0.05 1.73; Ni -1.69 -0.05 1.73; Si 1.71 1.77 0.00; Si -1.71 1.77 0.00; Ni 1.74 0.06 -1.75; Ni -1.74 0.06 -1.75; Ni 0.00 1.75 1.74; Ni 0.00 1.77 -1.73; Si 1.90 -1.63 -0.06; Si -1.90 -1.63 -0.06; Ni -0.01 -2.45 0.76; Ni 0.00 -0.02 3.45; Ni 0.00 0.04 -3.46; Ni 3.48 0.07 0.00; Ni -3.48 0.07 0.00"}, "path": {"about": "Energies here are r²SCAN's with the quicker settings, over form A, which is the lowest with the final ones. These hops can be repeated without end, and each round advances the guest by 2.45 Å along [1 0 -1] on average.", "forms": {"A": {"energy, eV": 0.0, "form": "The guest is on a site of Ni, 0.0 Å from its centre. Empty site: Ni (3.5 Å from the guest)."}, "B": {"energy, eV": 0.0, "form": "The guest is on a site of Ni, 0.06 Å from its centre. Empty site: Ni (2.4 Å from the guest)."}, "C": {"energy, eV": 0.0, "form": "The guest is on a site of Ni, 0.03 Å from its centre. Empty site: Ni (3.4 Å from the guest)."}}, "hops": [{"from": "A", "to": "B", "in which": "an atom of Ni moves 2.34 Å", "top, eV": 1.14}, {"from": "B", "to": "C", "in which": "an atom of Ni moves 2.34 Å", "top, eV": 1.14}, {"from": "C", "to": "B", "in which": "an atom of Ni moves 2.34 Å", "top, eV": 1.14}, {"from": "B", "to": "B", "in which": "the guest moves 2.35 Å", "top, eV": 1.14}, {"from": "B", "to": "A", "in which": "an atom of Ni moves 2.34 Å", "top, eV": 1.14}]}, "notes_on_the_results": {"doubts": ["A host atom's hop limits the path, and atoms can take wrong sites well under its top. Cycles with two host atoms on wrong sites weren't tried, so the barrier is an upper bound."]}, "run_times": ["r²SCAN relaxation of the perfect supercell, in our DFT code (108 atoms): 38 s on 16 vCPUs (AMD EPYC).", "r²SCAN single points at the full cutoff, on the fine mesh with a search for lower electronic states, and on the coarse mesh, in our DFT code, 7 runs (107 to 108 atoms): 45 to 80 s each on one H100.", "single points in PBEsol, RPBE, optB86b-vdW, in our DFT code, 3 runs (107 to 108 atoms): 24 to 101 s each on one H100.", "relaxations of a reference crystal or molecule in each functional, in our DFT code, 6 runs (1 to 8 atoms): 6 to 20 s each on 8 vCPUs (AMD EPYC).", "a search for forms and paths with the learned potential PET-MAD-S 1.6, which only proposes structures (107 atoms): 938 s on 8 vCPUs (AMD EPYC).", "a stretch of the search for the lowest path, which is many r²SCAN relaxations and elastic bands, in our DFT code (107 atoms): 192 s on one H100.", "a search for single sites' forms with the learned potential PET-MAD-S 1.6, which only proposes structures (107 atoms): 270 s on 4 vCPUs (Intel Xeon).", "r²SCAN relaxations of one site, in our DFT code (107 atoms): 102 s on 8 vCPUs (AMD EPYC)."]}